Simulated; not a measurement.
{"formula": "FeAl3", "space_group": "P4_2/mnm", "property": "point defect", "of": {"defect": "Al vacancy", "site": ["Al", "4c", 0, 0.5, 0]}, "method": {"name": "HSE06 supercell at one k-point, with the atoms held where r²SCAN left them after a search in PBEsol, and corrected for its size", "program": "VASP 6.6.1, with our DFT code for the band gap and the permittivities, and pydefect 0.10.1 for the correction"}, "notes": ["HSE06 may make the gap of a non-magnetic compound of Fe far too wide, as it does pyrite's by over 1 eV, so levels may lie nearer one edge or both than is given.", "The remaining notes are on the crystal's structure and ground state.", "r²SCAN puts the magnetic metals Cr, Fe and Co too low in energy beside many of their compounds, so one that has been made can seem unstable, most of all where that element is among its competing phases.", "In an intermetallic compound, boride, carbide or silicide of a transition metal, the gap in r²SCAN can be too wide as well as too narrow."], "caution": "Some of these results are doubtful; see the notes after them.", "structure": {"cell": {"a": 6.239, "c": 6.265}, "sites": [["Fe", "4f", 0.1544, 0.1544, 0], ["Al", "4c", 0, 0.5, 0], ["Al", "8j", 0.344, 0.344, 0.2628]], "relaxed_in": "r²SCAN", "starting_structure": "a calculated one from the Alexandria database"}, "values": {"host_band_gap_eV": 0.66}, "ground_state": {"method": "r²SCAN", "program": "our DFT code", "energy_above_hull_meV_per_atom": 19, "magnetic_order": "none"}, "notes_on_the_results": {"notes": ["Charges from +3 to −3 were calculated, in a supercell of 64 atoms whose images lie 10.8 Å apart. There, at one mean-value k-point, away from Γ, VASP relaxed 16 defect structures with PBEsol, and then, with r²SCAN, the best at each charge that the defect held. A relaxation stops, often at its first step in the second functional, once it is predicted to gain under 4 meV more in the first or 8 meV in the second, and that gain is counted. One that runs out of steps may have up to 50 meV left. The size correction (after Kumagai and Oba) uses a static permittivity of 34 to 53 by axis. Of two sites it is on the one that is lowest at a charge of +1, by 0.37 eV in PBEsol. Its other charges were started only there, and on another site its levels may differ.", "VASP then ran HSE06 on five of the defect's structures and on the perfect cell, with the atoms held. Those are the states that were stable in r²SCAN or might become so, and the hybrid hasn't tested any other charge. The valence-band top is the perfect cell's highest level, moved by r²SCAN's step from its k-point to the true top, and the gap of 0.7 eV is HSE06's by our DFT code.", "As the Fermi level rises through the gap, the defect's charge seems to go from +2 to −2. (+2/−2) isn't settled: at a charge of +1, a further electron may well be held like the one before it, but this method can't show by how much. The charge of +2 may not be stable at all, since the state at a charge of −1 may lie lower. The charge of −2 may not be stable at all, since the state at a charge of 0 may lie lower.", "Counting from the valence-band top, the study from r²SCAN's energies, in the same gap, has (0/−1) not settled; (−1/−2) not settled. Not all of that study's levels are settled.", "At a charge of +2, with one unpaired electron, its 2 nearest Fe (at first 2.36 Å away) move by 0.1 to 0.3 Å outwards, and its 8 nearest Al (at first 2.79 to 2.87 Å away) move about 0.1 Å inwards. At a charge of −2, with one unpaired electron, its 2 nearest Fe (at first 2.36 Å away) move about 0.15 Å outwards, and its 8 nearest Al (at first 2.79 to 2.87 Å away) move about 0.1 Å inwards.", "At a charge of +2, HSE06 leaves a force of 1.6 eV/Å, net of any in the perfect cell, on an atom, so that state might gain up to some tenths of an eV by relaxing.", "At a charge of +2 and −2 the host's own atoms have taken moments in the hybrid, which the runs without spin lack. That can make it far too stable, so these levels and energies can't be trusted.", "These further numbers aren't settled. By HSE06's own states, at +3, +2, −1, −2 and −3, (−1/−2) lies 2.38 eV inside the valence band, and (+2/−2) lies 0.29 eV below the conduction-band bottom. A level so far inside a band says little of the defect, since one of its two states is then far from the lowest at its charge.", "The study in r²SCAN has these doubts, which the hybrid hasn't tested. A separate search, for the crystal's doping limits, found this defect lower, with a formation energy at the valence-band top of 3.07 eV at a charge of +3 and 3.03 eV at +1, though perhaps on another site. So a stable charge or a level may be missing or wrong here."], "on_the_method": {"known_error": "This sort of defect wasn't checked systematically, but donors' levels deeper than 0.1 eV were 0.3 eV from measured ones on average, and anion vacancies' 0.5 eV."}}, "run_times": {"this_property": ["Our DFT code, r²SCAN single point (16 atoms, 36 k-points): 6 s on 4 vCPUs (Intel Xeon Platinum 8488C).", "Our DFT code, HSE06 single point with band energies (16 atoms, 54 k-points, bands at 3 k-points): 60 s on 16 vCPUs (Intel Xeon).", "Our DFT code, r²SCAN single point with band energies (16 atoms, 5×5×5 k-mesh, bands at 4 k-points): 8 s on 4 vCPUs (Intel Xeon 6975P-C).", "Our DFT code, r²SCAN DFPT Γ-point phonons, permittivity and Born charges with their ground state (16 atoms, 5×5×5 k-mesh, further k-points of its own for the field's response): 42 s on 16 vCPUs (AMD EPYC).", "pydefect, finite-size charge corrections, 25 runs: 2 to 4 s each on 4 vCPUs (Intel Xeon), summing to 69 s.", "Its runs, timed or not, include those on the perfect crystal, and the semilocal search for the defect's structures."]}}